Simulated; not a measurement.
{"formula": "Fr2PaCl6", "space_group": "P-3m1", "property": "effective masses", "method": {"name": "r²SCAN+rVV10 without spin–orbit coupling or phonons, as the bare bands' conductivity masses, averaged over each edge's carriers at 300 K", "program": "Our DFT code and BoltzTraP2 26.3.1"}, "notes": ["A carrier's mass is the harmonic mean over directions.", "The distance to the next band is the least at one k-point, among the states within 0.1 eV of the edge.", "A density-of-states mass is that of one band with both spins which would hold as many carriers.", "The moments are held in their order, which a real crystal may have lost at 300 K. Another order, even of nearly the same energy, can halve or double a heavy mass.", "Values are capped at 50 mₑ. A heavier mass is only rough, and the interpolation's noise can make it far too light.", "In reality an actinide's 5f bands are much changed by spin–orbit coupling and by correlation, which are left out, so the figures for any edge that is made of them are only a rough guide.", "The remaining notes are on the crystal's structure and ground state.", "Nearly all the compounds of Fr from which the hull is built are copies of like elements' compounds, so a missing competing phase is likelier than usual.", "Few compounds of Pa have been made, so a missing competing phase is likelier than usual.", "A partly filled 5f shell has several states in r²SCAN, and a calculation can end in one that is up to 0.1 eV per atom above the lowest, with another gap and another ranking of the magnetic orders.", "r²SCAN puts the filled 5f levels of protactinium too high and the empty ones too low, so the real gap may be much wider than r²SCAN's, as it was by 1.5 to 2 eV in our tests of three dioxides.", "With spin–orbit coupling a gap in r²SCAN+rVV10 is usually too narrow, so it needn't be nearer the real one than the gap without.", "r²SCAN+rVV10 can choose the wrong magnetic order, or give one to a crystal that really has none."], "caution": "Some of these results are doubtful; see the notes after them.", "values": {"electron_mass_mₑ": 11, "electron_masses_by_direction_mₑ": {"in the ab plane": 7.6, "along c": "over 50"}, "electron_density_of_states_mass_mₑ": 11, "effective_density_of_conduction_states_at_300_K_per_cm3": 9.6e+20, "conduction_bottom_at": "M", "distance_to_the_next_conduction_band_of_its_spin_eV": 0.0, "distance_to_the_conduction_bottom_of_the_other_spin_eV": 0.4, "hole_mass_mₑ": "over 50", "hole_masses_by_direction_mₑ": {"in the ab plane": "over 50", "along c": "over 50"}, "hole_density_of_states_mass_mₑ": 19, "effective_density_of_valence_states_at_300_K_per_cm3": 2.1e+21, "valence_top_at": "K", "distance_to_the_next_valence_band_of_its_spin_eV": "over 3", "distance_to_the_valence_top_of_the_other_spin_eV": "over 3"}, "structure": {"cell": {"a": 7.545, "c": 6.057}, "sites": [["Fr", "2d", "1/3", "2/3", 0.2651], ["Pa", "1a", 0, 0, 0], ["Cl", "6i", 0.1685, 0.8315, 0.7577]], "relaxed_in": "r²SCAN+rVV10", "starting_structure": "a guess, made by putting other elements into another crystal's structure, with its cell estimated from like compounds, by learned potentials and a fit to DFT's volumes"}, "ground_state": {"method": "r²SCAN+rVV10", "program": "our DFT code", "energy_above_hull_meV_per_atom": 0, "magnetic_order": "ferromagnetic", "kind_of_order_is_decided_in_this_method": false}, "repeats": [{"of": "a calculation of effective masses", "report": ["Carrier masses, on the structure that our DFT code relaxed, by BoltzTraP2 on VASP's bands in r²SCAN+rVV10 without spin–orbit coupling, whose gap is 1.36 eV. They are averaged over the carriers in all of a band edge's valleys at 300 K, with one relaxation time. The figures below are only a guide, and don't count as a repeat, whether they agree or not.", "Electrons, whose edge lies at M: 7.61 mₑ in the ab plane and 160 along c, with a harmonic mean of 11.2. Their density-of-states mass, that of one band with both spins which would hold as many carriers as all their valleys do, is 11.3 mₑ. At the edge's own wavevector, the next band of its spin lies 0.12 eV higher. Among the states within 0.1 eV of the edge, that vertical distance falls to zero. The other spin's edge lies about 0.47 eV higher.", "Holes, whose edge lies at K: 1200 mₑ in the ab plane and 120 along c, with a harmonic mean of 300. Their band comes within 0.02 eV of that edge at M, where the gap counts as direct. Their density-of-states mass, that of one band with both spins which would hold as many carriers as all their valleys do, is 19.1 mₑ. At the edge's own wavevector, the next band of its spin lies 3.16 eV lower. Among the states within 0.1 eV of the edge, that vertical distance falls to about 3.08 eV. The other spin's edge lies about 3.11 eV lower.", "A mass over 50 mₑ is only rough, and the interpolation's noise can make it far too light.", "The interpolation failed this tool's checks on a uniform k-mesh of 180 points, so these masses are from one of 1,440, with any finer points near the band edges.", "Each run chooses its own uniform k-mesh, which here has 1,440 points, so part of any difference from another run may be the mesh's.", "In reality an actinide's 5f bands are much changed by spin–orbit coupling and by correlation, which are left out, so the figures for any edge that is made of them are only a rough guide.", "VASP's mean masses are 11.2 mₑ for electrons and over 50 for holes. These masses aren't settled, since they fail this tool's usual checks: the holes' interpolated slopes are too far from the calculated ones."], "run_times": {"this_calculation": ["BoltzTraP2, band interpolation and Boltzmann transport, 2 runs (9 atoms, 9 bands): 4 s (184 irreducible k-points) and 7 s (478 irreducible k-points) on 4 vCPUs (Intel Xeon).", "BoltzTraP2, band interpolation and Boltzmann transport (9 atoms, 9 bands, 1,677 irreducible k-points): 3.5 min on 32 vCPUs (Intel Xeon)."]}}], "notes_on_the_results": {"notes": ["Electrons, whose edge lies at M: 7.58 mₑ in the ab plane and 150 along c, with a harmonic mean of 11.1. Their density-of-states mass, that of one band with both spins which would hold as many carriers as all their valleys do, is 11.4 mₑ. At the edge's own wavevector, the next band of its spin lies 0.12 eV higher. Among the states within 0.1 eV of the edge, that vertical distance falls to zero. The other spin's edge lies about 0.40 eV higher.", "The valence band comes within 0.02 eV of its top at M too.", "Holes, whose edge lies at K: 1200 mₑ in the ab plane and 120 along c, with a harmonic mean of 290. Their band comes within 0.02 eV of that edge at M, where the gap counts as direct. Their density-of-states mass, that of one band with both spins which would hold as many carriers as all their valleys do, is 19.0 mₑ. At the edge's own wavevector, the next band of its spin lies 3.20 eV lower. Among the states within 0.1 eV of the edge, that vertical distance falls to about 3.13 eV. The other spin's edge lies about 3.16 eV lower.", "The gap of these bands, 1.29 eV, is well under HSE06's, 3.40, so their edges may be other states than the real ones, or have other shapes.", "The remaining notes are on the crystal's structure and ground state.", "The ground state's moments on protactinium are the spins alone, without the orbital moments that spin–orbit coupling brings. The real moments on protactinium, and their order, may be quite different, or they may vanish.", "The magnetic order is undecided, since the lowest states are too close to rank with confidence."], "on_the_method": {"known_error": "We have no test on magnets or on bands as narrow as its electrons' and holes', whose masses depend strongly on the functional, and whose real carriers often hop as small polarons."}}, "run_times": {"this_property": ["Our DFT code, r²SCAN+rVV10 single point with band energies, 5 runs (9 atoms, 180 k-points, spin-polarised): from 21 s (bands at 25 k-points) to 48 s (bands at 320 k-points) on 16 vCPUs (Intel Xeon), summing to 3.0 min.", "BoltzTraP2, band interpolation and Boltzmann transport (9 atoms, 10 bands, 184 irreducible k-points): 5 s on 4 vCPUs (Intel Xeon).", "Together these used 48 vCPU-minutes."]}}